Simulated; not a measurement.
{"formula": "Sr3MgCoO6", "space_group": "C2/c", "property": "magnetic ordering temperature, exchange couplings and magnons", "method": {"name": "r²SCAN+U (U = 2.3 eV on Co) fit to collinear orders' energies, with a classical Monte Carlo", "program": "The DFT code and UppASD 6.0.2", "known_error": "On oxides and fluorides with a U it was mostly too low, and came within a quarter of the measured ordering temperature for 7 of 9 in our first test but only 1 of 11 in a second, where it gave 0.1 to 2 times the measured one, and it was far too high for a ferromagnetic iodide."}, "notes": ["These values belong to the calculated collinear order, which may well not be the real one, and another order would have others.", "The couplings are from the energies of collinear orders, with the relaxed crystal held. 16 runs were made, in cells of up to 44 atoms. The k-meshes have 18 to 36 points.", "The model leaves out anisotropy, which can hold a collinear order against a small gain.", "The Curie–Weiss temperature is much rougher than an ordering temperature, and can have the wrong sign where couplings compete.", "A coupling's neighbours are the number of such pairs that an atom of its first site has, on average.", "With the same couplings, quantum spins S would have mean-field and Curie–Weiss temperatures (S + 1)/S times as large as these classical ones.", "With a U the couplings and magnons may still be too strong. Classical spins order too low, which can hide that in the temperature.", "The remaining notes are on the crystal's structure and ground state.", "The crystal's structure is within 0.1 Å of space group R-3c.", "In our tests on oxides, the gap in r²SCAN with a U missed measured ones by 0.5 eV on average, and was about as often too wide as too narrow.", "r²SCAN+U can choose the wrong magnetic order, or give one to a crystal that really has none.", "With a U, an order of the d orbitals can distort a crystal far more than it really does."], "caution": "Some of these results are doubtful; see the notes after them.", "values": {"curie_temperature_K": null, "mean_field_temperature_K": null, "curie_weiss_temperature_K": -1.5, "model_keeps_the_order": false, "magnon_bandwidth_meV": null, "mean_spins_with_what_they_induce_μB": {"Co": 1.0}, "chief_couplings": [{"pair": "Co–Co", "distance_Å": 5.36, "neighbours": 2, "J_meV": 0.02}, {"pair": "Co–Co", "distance_Å": 5.8, "neighbours": 2, "J_meV": -0.22}, {"pair": "Co–Co", "distance_Å": 5.8, "neighbours": 4, "J_meV": 0.03}, {"pair": "Co–Co", "distance_Å": 6.56, "neighbours": 2, "J_meV": -0.12}, {"pair": "Co–Co", "distance_Å": 6.56, "neighbours": 2, "J_meV": 0.04}, {"pair": "Co–Co", "distance_Å": 6.6, "neighbours": 2, "J_meV": 0.04}]}, "structure": {"cell": {"a": 9.005, "b": 9.539, "c": 6.595, "beta": 94.61}, "sites": [["Sr", "4e", 0, 0.1153, 0.25], ["Sr", "8f", 0.1832, 0.4325, 0.3844], ["Mg", "4e", 0, 0.7488, 0.25], ["Co", "4c", 0.25, 0.25, 0], ["O", "8f", 0.0681, 0.3442, 0.038], ["O", "8f", 0.13, 0.0935, 0.9116], ["O", "8f", 0.223, 0.3138, 0.722]], "relaxed_in": "r²SCAN+U (U = 2.3 eV on Co)", "starting_structure": "a guess, made by putting other elements into another crystal's structure, and relaxing or resizing it with learned potentials"}, "ground_state": {"method": "r²SCAN+U", "program": "dft", "energy_above_hull_meV_per_atom": 0, "magnetic_order": "ferromagnetic", "kind_of_order_is_decided_in_this_method": false}, "notes_on_the_results": {"notes": ["They are fitted to E = −Σ J e·e over pairs of unit vectors, so a positive J favours parallel spins. There are 7 couplings, out to 9.0 Å, which take in those of longer bonds. Of the couplings, 1 is too small to tell from none, and taken as none. The fit misses the energies by 0.01 meV per spin, where those energies span 0.64 meV per spin. One of the orders lies 0.56 meV per spin below the calculated order.", "All of one atom's couplings add up to: Co −0.38 meV.", "Cooled in UppASD, the model ends in another collinear order, 0.56 meV per spin below this order. In that state the Co–Co pairs at 5.80 Å that are parallel in this order have a mean cosine of +0.33, and the Co–Co pairs at 6.56 Å that are parallel in this order have a mean cosine of −1.00.", "In a classical Monte Carlo (UppASD) the cooled state orders at 1.9 K, against 2.9 K in mean field. Since that state isn't the collinear order that was calculated, neither of its temperatures is given as a value.", "The remaining notes are on the crystal's structure and ground state.", "The crystal's relaxation began in space group R-3c with 22 atoms in the primitive cell, and didn't keep that symmetry.", "The magnetic order is undecided, since the lowest states are too close to rank with confidence.", "The gap depends on the order: in r²SCAN+U and on the same k-points, another state, with opposed spins and no net moment, has a gap that is 0.15 eV wider."]}, "run_times": {"this_property": ["r²SCAN+U single point, 15 runs (spin-polarised): from 13 s (44 atoms, 20 k-points) to 32 s (44 atoms, 18 k-points) on 16 vCPUs (AMD EPYC), summing to 5.7 min.", "r²SCAN+U single point (22 atoms, 36 k-points, spin-polarised): 24 s on 4 vCPUs (AMD EPYC).", "UppASD, classical Heisenberg Monte Carlo temperature scan with the model's ground state (2 spins and 14 couplings per cell, supercells of some thousands of spins): 22 s on 16 vCPUs (Intel Xeon).", "Together these used 99 vCPU-minutes."]}}